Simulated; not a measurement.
{"formula": "Na3HF2", "space_group": "Immm", "property": "spin–orbit splittings at the band edges", "method": {"name": "r²SCAN with spin–orbit coupling", "program": "dft", "known_error": "In our tests on 11 semiconductors with no atom heavier than tellurium, r²SCAN's split-off energies were typically 5% under the measured ones (in Carrier and Wei, arXiv:cond-mat/0403409), while its gaps are usually too narrow, and its spin splittings have had only one test against measurement (Sakano et al., arXiv:1205.3005)."}, "notes": ["The bands, and so the gap, were made self-consistent with spin–orbit coupling, with no atom moved.", "The crystal has an inversion, which with time reversal keeps every level twofold, so no band's spins are split.", "Coordinates of k are in the reciprocal axes of the conventional cell.", "The remaining notes are on the crystal's structure and ground state.", "The gap in r²SCAN is typically 20 to 30% too narrow, by our tests."], "structure": {"cell": {"a": 3.29, "b": 4.642, "c": 9.873}, "sites": [["Na", "2a", 0, 0, 0], ["Na", "4i", 0, 0, 0.3292], ["H", "2d", 0.5, 0, 0.5], ["F", "4j", 0.5, 0, 0.1668]], "relaxed_in": "r²SCAN", "starting_structure": "a calculated one from the Alexandria database"}, "values": {"r²SCAN_gap_without_the_coupling_eV": 5.15, "r²SCAN_gap_with_the_coupling_eV": 5.15, "valence_top_at": "zone-boundary point k = (0.5, 0.5, 0.5)", "conduction_bottom_at": "zone-boundary point k = (0, 0, 1)", "valence_spin_splitting_meV": 0, "valence_spin_splitting_coefficient_α_eV_Å": 0, "conduction_spin_splitting_meV": 0, "conduction_spin_splitting_coefficient_α_eV_Å": 0}, "ground_state": {"method": "r²SCAN", "program": "dft", "energy_above_hull_meV_per_atom": 6, "magnetic_order": "none"}, "notes_on_the_results": {"notes": ["Without the coupling, neither edge is a threefold level that lies clear of the other bands, so no split-off energy is given."]}, "run_times": {"this_property": ["r²SCAN+SOC single point with band energies (6 atoms, 128 k-points, with a search for the band edges over many further k-points): 3 s on 16 vCPUs (AMD EPYC)."]}}